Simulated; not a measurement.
{"formula": "CsAuPSeS2", "space_group": "C2/m", "property": "lattice thermal conductivity", "of": {"temperature_K": 600}, "method": {"name": "the phonons' Boltzmann equation with three-phonon, four-phonon and isotope scattering, and wave-like tunnelling between branches, on forces from r²SCAN+rVV10", "program": "The DFT code, phono3py 4.13 and FourPhonon 1.3, with our own scripts for the force constants", "known_error": "In our test of r²SCAN near 300 K on 7 crystals with such strongly damped phonons, it was typically a factor of 1.4 from the measured value, and mostly too low."}, "notes": ["The crystal is taken as perfectly ordered, and any mixing of its elements on one kind of site, as in a solid solution, would usually lower the conductivity, and greatly if their masses differ widely.", "The conductivity is a mean over directions, for the perfect lattice as it is at 0 K, whether or not that survives to this temperature.", "The force constants were fitted to the forces in 118 randomly displaced supercells, with Born charges found by perturbation theory with r²SCAN.", "The strongest bonds set the cubic forces' share, which says little of a loosely held atom.", "The carriers' medians are weighted by the heat that each mode carries, and that of the free path needn't be the product of the other two. These medians follow whichever modes still carry the heat, so more scattering can raise them.", "The carriers' speed along a direction is only its part that way, and the figures that name no direction are of the mean.", "Branches are counted from the lowest at each wavevector.", "The phonons' mesh has 810 wavevectors, and a listed mode's share of the heat is that of all its equivalent wavevectors together. The modes nearest Γ also stand for the longer waves that the mesh misses, so their shares, and those of the lowest frequencies, depend on the mesh. The four-phonon rates are sampled at random, so the lifetime and share of a mode that is scattered mostly that way can be far off.", "Tunnelling between branches is in the conductivity, and is left out of the shares of the heat and of the medians.", "Wavevectors q are in the reciprocal axes of the conventional cell.", "The values leave out spin–orbit coupling.", "The remaining notes are on the crystal's structure and ground state.", "The gap in r²SCAN+rVV10 is typically 20 to 30% too narrow, by our tests."], "caution": "Some of these results are doubtful; see the notes after them.", "structure": {"cell": {"a": 12.534, "b": 7.245, "c": 7.954, "beta": 112.33}, "sites": [["Cs", "4i", 0.2057, 0, 0.7169], ["Au", "4g", 0, 0.2635, 0], ["P", "4i", 0.4681, 0, 0.346], ["Se", "4i", 0.284, 0, 0.2232], ["S", "8j", 0.0485, 0.262, 0.3088]], "relaxed_in": "r²SCAN+rVV10", "starting_structure": "a calculated one from the Open Quantum Materials Database"}, "values": {"conductivity_W_per_m_K": 0.62, "conductivity_by_axis_W_per_m_K": {"a": 0.5, "b": 0.47, "c": 0.98}, "principal_conductivities_W_per_m_K": [0.42, 0.47, 0.98], "isotopically_pure_conductivity_W_per_m_K": 0.62, "conductivity_in_100_nm_grains_W_per_m_K": 0.54, "conductivity_by_axis_within_one_100_nm_grain_W_per_m_K": {"a": 0.45, "b": 0.43, "c": 0.83}, "frequency_below_which_heat_is_carried_in_100_nm_grains_cm-1": {"50%": 26, "90%": 70}, "percent_of_heat_by_the_lowest_three_branches_in_100_nm_grains": 72, "lattice_thermal_diffusivity_mm2_per_s": 0.43, "isochoric_heat_capacity_MJ_per_m3_K": 1.44, "heat_carriers": {"median_free_path_nm": 9.1, "median_speed_km_per_s": 1.5, "median_lifetime_ps": 5.3, "percent_of_heat_capacity_that_carries_half_the_heat": 0.98}, "heat_carriers_along_the_best_direction": {"median_speed_km_per_s": 1.3, "median_lifetime_ps": 5.8, "percent_of_heat_capacity_that_carries_half_the_heat": 0.43}, "heat_carriers_along_the_worst_direction": {"median_speed_km_per_s": 1.0, "median_lifetime_ps": 5.3, "percent_of_heat_capacity_that_carries_half_the_heat": 0.63}, "frequency_below_which_heat_is_carried_cm-1": {"50%": 23, "90%": 66}, "percent_of_heat_by_frequency_cm-1": {"0 to 10": 13, "10 to 20": 27, "20 to 30": 25, "30 to 40": 12, "40 to 50": 5, "50 to 60": 6, "60 to 70": 5, "70 to 80": 2, "80 to 90": 1, "90 to 100": 1, "over 100": 4}, "percent_of_heat_by_branch": {"1": 30, "2": 25, "3": 22, "4": 3, "5": 1, "6": 1, "7 to 36": 19}, "modes_that_carry_the_most_heat": [{"branch": 1, "at": "q = (1/5, 0, 0)", "equivalent_wavevectors": 2, "frequency_cm-1": 7, "speed_km_per_s": 2.9, "lifetime_ps": 37, "percent_of_heat": 3.8}, {"branch": 3, "at": "q = (1/5, 0, −1/9)", "equivalent_wavevectors": 2, "frequency_cm-1": 18, "speed_km_per_s": 3.7, "lifetime_ps": 17, "percent_of_heat": 2.7}, {"branch": 1, "at": "q = (1/5, 1/9, 0)", "equivalent_wavevectors": 4, "frequency_cm-1": 9, "speed_km_per_s": 2.3, "lifetime_ps": 25, "percent_of_heat": 2.6}, {"branch": 3, "at": "q = (0, 1/9, 1/9)", "equivalent_wavevectors": 4, "frequency_cm-1": 22, "speed_km_per_s": 3.8, "lifetime_ps": 6.8, "percent_of_heat": 1.9}, {"branch": 3, "at": "q = (1/5, 1/9, −1/9)", "equivalent_wavevectors": 4, "frequency_cm-1": 20, "speed_km_per_s": 2.6, "lifetime_ps": 11, "percent_of_heat": 1.5}, {"branch": 3, "at": "q = (0, 0, 1/9)", "equivalent_wavevectors": 2, "frequency_cm-1": 21, "speed_km_per_s": 4.0, "lifetime_ps": 8.7, "percent_of_heat": 1.5}, {"branch": 2, "at": "q = (0, 1/9, 1/9)", "equivalent_wavevectors": 4, "frequency_cm-1": 13, "speed_km_per_s": 2.1, "lifetime_ps": 15, "percent_of_heat": 1.3}, {"branch": 2, "at": "q = (1/5, 1/9, −1/9)", "equivalent_wavevectors": 4, "frequency_cm-1": 16, "speed_km_per_s": 2.3, "lifetime_ps": 13, "percent_of_heat": 1.3}], "heat_capacity_weighted_anharmonic_linewidth_percent_of_frequency": 5.4, "cubic_forces_at_classical_thermal_displacements_percent_of_harmonic": 27, "four_phonon_percent_of_heat_carrying_phonons_scattering": 17, "tunnelling_percent_of_conductivity": 21}, "ground_state": {"method": "r²SCAN+rVV10", "program": "dft", "energy_above_hull_meV_per_atom": 2, "magnetic_order": "none"}, "notes_on_the_results": {"notes": ["The direction of the lowest principal value lies 1° from the normal to b and c.", "The conductivity would be 19% higher without four-phonon scattering, and 1% lower in the relaxation-time approximation.", "Our own correction for the longest sound waves, which phono3py's mesh samples poorly, gives 9% of the conductivity.", "The grains' walls are taken to scatter every phonon. The conductivity in grains includes 0.13 W/(m K) of tunnelling, which was calculated again with the walls' scattering added to the modes' widths. The values by axis within one grain include tunnelling.", "Tunnelling isn't calculated again for the mean values without four-phonon scattering and with one isotope of each element, but is held at 0.13 W/(m K).", "By the fitted force constants, the lowest optical mode at Γ is 41 cm⁻¹, with 76% of its kinetic energy on Cs, 11% on S and 10% on Se; and the lowest mode of the waves that double the cell, at q = (0, 0, 1/2), is 7 cm⁻¹, with 36% of its kinetic energy on Cs, 31% on Au and 22% on Se. Under 40 cm⁻¹ the fit can be off by tens of cm⁻¹, and can hide a weak instability. A mode can be low because its atoms are heavy, so these shares needn't show which atom is held most loosely.", "At 600 K its phonons are strongly damped. Heat then also shifts their frequencies, which is left out, and can change the value by a third or more.", "In its harmonic spectrum, by frozen waves, a mode at Γ or on the zone's boundary is too soft, beside the calculation's noise, to be sure of its frequency or that it's real."]}, "run_times": {"this_property": ["Drawing of randomly displaced supercells: 2 s on 4 vCPUs (AMD EPYC).", "r²SCAN+rVV10 single point, 122 runs: from 7 s (48 atoms, 6 k-points) to 66 s (60 atoms, 6 k-points) on 16 vCPUs, summing to 38 min.", "r²SCAN DFPT permittivity and Born charges with their ground state (12 atoms, 48 k-points, further k-points of its own for the field's response): 29 s on 16 vCPUs (Intel Xeon).", "phono3py and FourPhonon, phonon Boltzmann transport with three-phonon scattering and randomly sampled four-phonon processes, after a fit of force constants to given forces (12 atoms, 810 three-phonon q-points): 7.6 min on 16 vCPUs (AMD EPYC).", "Together these used 12 vCPU-hours."]}}